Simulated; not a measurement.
{"formula": "C2H5N4O3PZn", "space_group": "C2/c", "property": "Bader charges", "method": {"name": "r²SCAN+rVV10, with Bader's analysis of the density", "program": "our DFT code", "known_error": "In our tests on over 100 crystals, our DFT code's and VASP's mean charges of an element differed by 0.01 e in the median, and by about 0.3 e at most, in perchlorates, where our DFT code's match a calculation with all the electrons."}, "notes": ["Sites are numbered by element in the order of the structure's list, and are given only where an element's atoms differ by 0.05 e or more.", "A Bader charge is not an oxidation state: in a salt it's usually smaller, and in an alloy it also counts how the atoms share the space.", "Our own script averages the atoms' charges, and gives any maximum of the density on a bond between two like atoms of a non-metal or metalloid to those atoms.", "The remaining notes are on the crystal's structure and ground state.", "The gap in r²SCAN+rVV10 is typically 20 to 30% too narrow, by our tests."], "values": {"mean_charges_e": {"Zn": 1.4, "C": 1.82, "P": 3.67, "O": -1.52, "N": -1.38, "H": 0.27}, "charges_of_unlike_sites_e": {"N1": -1.31, "N2": -1.47, "N3": -1.31, "N4": -1.42, "H1": 0.5, "H2": 0.46, "H3": 0.5, "H4": 0.5, "H5": -0.59}, "mean_basin_volumes_Å3": {"Zn": 10.8, "C": 5.5, "P": 3.7, "O": 16.8, "N": 17.4, "H": 4.5}}, "structure": {"cell": {"a": 13.958, "b": 10.515, "c": 10.262, "beta": 116.22}, "sites": [["Zn", "8f", 0.0861, 0.141, 0.4573], ["C", "8f", 0.1177, 0.3685, 0.9317], ["C", "8f", 0.123, 0.419, 0.3947], ["P", "8f", 0.1472, 0.0295, 0.2255], ["O", "8f", 0.0696, 0.1245, 0.1158], ["O", "8f", 0.1455, 0.1021, 0.6612], ["O", "8f", 0.1338, 0.0153, 0.3641], ["N", "8f", 0.1045, 0.3828, 0.0523], ["N", "8f", 0.1203, 0.3116, 0.4229], ["N", "8f", 0.1205, 0.2524, 0.8846], ["N", "8f", 0.1266, 0.4672, 0.8539], ["H", "8f", 0.1021, 0.3039, 0.108], ["H", "8f", 0.1096, 0.469, 0.0977], ["H", "8f", 0.1126, 0.175, 0.9377], ["H", "8f", 0.129, 0.2359, 0.793], ["H", "8f", 0.248, 0.0831, 0.2632]], "relaxed_in": "r²SCAN+rVV10", "starting_structure": "a measured one from the Crystallography Open Database"}, "ground_state": {"method": "r²SCAN+rVV10", "program": "our DFT code", "energy_above_hull_meV_per_atom": 122, "magnetic_order": "none"}, "notes_on_the_results": {"notes": ["The remaining notes are on the crystal's structure and ground state.", "Its volume ends 6% smaller than in the measured structure from which it began. The calculation leaves out thermal and zero-point expansion."]}, "run_times": {"this_property": ["Our DFT code, r²SCAN+rVV10 single point with Bader charges (64 atoms, 60 k-points): 58 s on 16 vCPUs (Intel Xeon)."]}}